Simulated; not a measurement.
{"formula": "Ca4PdAu2", "space_group": "R-3m", "property": "Bader charges", "method": {"name": "r²SCAN, with Bader's analysis of the density", "program": "our DFT code", "known_error": "In our tests on over 100 crystals, our DFT code's and VASP's mean charges of an element differed by 0.01 e in the median, and by about 0.3 e at most, in perchlorates, where our DFT code's match a calculation with all the electrons."}, "notes": ["A Bader charge is not an oxidation state: in a salt it's usually smaller, and in an alloy it also counts how the atoms share the space.", "Our own script averages the atoms' charges, and gives any maximum of the density on a bond between two like atoms of a non-metal or metalloid to those atoms.", "Electrons between the atoms, as in an electride, count as an atom's unless the density has a maximum there.", "The values leave out spin–orbit coupling."], "values": {"mean_charges_e": {"Ca": 1.33, "Pd": -1.42, "Au": -1.95}, "mean_basin_volumes_Å3": {"Ca": 15.6, "Pd": 30.8, "Au": 44.6}}, "structure": {"cell": {"a": 5.033, "c": 24.916}, "sites": [["Ca", "6c", 0, 0, 0.1238], ["Ca", "6c", 0, 0, 0.3734], ["Pd", "3a", 0, 0, 0], ["Au", "6c", 0, 0, 0.2496]], "relaxed_in": "r²SCAN", "starting_structure": "a calculated one from the Alexandria database"}, "ground_state": {"method": "r²SCAN", "program": "our DFT code", "energy_above_hull_meV_per_atom": 44, "magnetic_order": "none"}, "run_times": {"this_property": ["Our DFT code, r²SCAN single point with Bader charges (7 atoms, 500 k-points): 15 s on 4 vCPUs (AMD EPYC)."]}}